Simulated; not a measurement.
{"material": "amorphous SiO₂/largely crystalline HfO₂ with an oxide layer of 75% Ti and 25% Be", "family": "dipole layers between amorphous silica and largely crystalline hafnia", "design": {"dopant": "Ti", "codopant": "Be", "share": 25}, "added_cations_1e14_per_cm2": {"Be": 1.81, "Ti": 5.44}, "method": "Learned potentials made this structure. NEP89 quenched the two films, and PET-MAD relaxed them, and then, with every mass set to 25 u, melted the middle of the stack at 5000 K, held it at 3200 K for 4.5 ps, cooled it to 1400 K in 9 ps and then to 100 K, and relaxed it. r²SCAN at 500 eV (PAW, Γ point, dipole correction) then relaxed it for up to 12 steps, towards 0.12 eV/Å. Atoms tagged 0 stayed where the potentials put them, and those tagged 2 moved as one body. The undoped stacks' and crystalline oxides' values were calculated beforehand in the DFT code, with the same PAW files. A threshold shift is the vacuum step of a blank, which is the same stack with a layer of HfO₂, less this stack's.", "check_against_measurements": "This method missed its check: for six elements, differences between mean shifts were 0.32 V off, where 0.25 was allowed and predicting no change gives 0.44. That supports a large change's direction, and not its size. The other quantities are unchecked. No measured shift was compared for Be. Measured with Ti alone, in other stacks: about +0.25 V for 1 nm of its oxide (Maeng et al., Applied Physics Letters 96, 082905, 2010).", "limits": "There is no silicon channel, gate metal or fixed charge, and the layer was put at the interface by hand. The potentials have no explicit long-range electrostatics. PET-MAD's energies favour large dipoles more than r²SCAN's do, so it probably exaggerates differences between layers. The slab's free faces can set its gap. The melt's height is fixed by an assumed volume for each oxide, which the added thickness mostly repeats.", "note": "This is one small glass. Its step scatters from glass to glass by 0.6 to 1.2 V, depending on the layer, so only the mean of many is a prediction. A state's shares are as the DFT code divides it among the atoms, and another division would give other shares.", "zero_of_the_shifts": "The blank only adds HfO₂ to HfO₂, which should shift nothing, yet its vacuum step lies 0.26 ± 0.05 V from that of the stack with no layer, for an unknown cause. So the zero of these shifts is unsure by about that much, and those from the blank were mostly more negative than the measured ones. This layer's mean shift is negative from the blank and positive from the stack with no layer, so the calculation doesn't show which way it moves a threshold.", "threshold_shift_of_all_cells_V": {"mean": -0.066, "standard_error": 0.066, "cells": 126, "mean_from_the_stack_with_no_layer": 0.199}, "r2SCAN": {"vacuum_step_hafnia_less_silica_eV": -0.78, "slab_gap_eV": 3.214, "highest_filled_state_shares": {"O": 0.95, "Si": 0.0, "Hf": 0.05, "Ti": 0.0, "Be": 0.0}, "lowest_empty_state_shares": {"O": 0.21, "Si": 0.0, "Hf": 0.02, "Ti": 0.77, "Be": 0.0}, "threshold_shift_V": -1.223, "largest_force_left_eV_per_angstrom": 0.106, "dopants": {"Be": {"effective_coordination_number": 3.89, "oxygen_bond_angstrom": 1.619, "share_of_its_oxygens_on_Si": 0.12, "share_of_its_oxygens_on_Hf": 0.62}, "Ti": {"effective_coordination_number": 4.08, "oxygen_bond_angstrom": 1.857, "share_of_its_oxygens_on_Si": 0.35, "share_of_its_oxygens_on_Hf": 0.52}}, "Si_O_Si_bridges": 44, "oxygens_on_one_Si": 8, "O_O_bonds": 0}, "structure_from_the_learned_potentials": {"cell_angstrom": [10.5, 10.5, 29.0], "elements": "O O Si O Si Si Si O O O O Si O O O O O O O Si O Si O Si O Si Si O O Si O Si O O O O O Si O O Si O Si Si O O Si O O O O Si Si O O O Si O Si O O O O O O O O Si O Si Si O Hf O O Hf O Hf O O Hf O Hf O O O O O Hf Hf O O Hf O O O O Hf O O Hf O O O O O O O Hf Hf O O O O Hf O Hf O Hf Hf O O Hf Hf Hf O O Hf O O Hf O Hf O O O O Hf O Hf O O O O O O O Ti Be O O O Ti O Ti Be O Ti O Ti O Ti O O O O", "tags": "0111000110110110100101010110110110111100010001011111101100011000100111012211111112222121122112112121121111221221212222211222112122222111221121211111111111111111111111", "positions_angstrom": [[1.367, 3.552, 9.109], [1.299, 4.856, 11.478], [6.789, 4.99, 9.622], [4.774, 1.561, 12.093], [2.68, 0.043, 7.314], [1.785, 3.06, 7.613], [7.221, 2.867, 5.998], [4.728, 9.511, 13.048], [8.74, 8.779, 10.849], [1.906, 1.447, 7.546], [8.74, 0.906, 10.64], [3.882, 8.258, 12.5], [5.672, 4.278, 8.701], [10.006, 1.852, 15.099], [6.622, 10.296, 11.595], [3.459, 10.0, 8.66], [0.171, 1.453, 12.469], [0.466, 3.497, 6.688], [2.461, 7.602, 8.64], [1.691, 8.979, 14.748], [6.526, 1.433, 5.597], [1.532, 5.348, 14.802], [8.234, 2.994, 7.35], [7.812, 10.078, 10.555], [9.153, 5.465, 6.62], [5.297, 5.411, 12.107], [9.42, 1.994, 11.598], [6.089, 9.77, 6.831], [8.93, 10.434, 13.562], [5.622, 0.34, 12.754], [8.081, 5.749, 8.939], [10.348, 8.627, 10.794], [10.158, 3.083, 10.715], [5.876, 3.805, 6.211], [1.154, 5.924, 16.269], [0.184, 7.079, 11.083], [5.839, 5.889, 10.644], [1.241, 3.466, 10.678], [10.291, 7.312, 7.933], [7.688, 7.738, 7.408], [4.943, 3.433, 7.522], [0.321, 8.204, 15.067], [8.811, 6.591, 7.741], [9.366, 3.856, 6.468], [3.839, 0.305, 6.166], [3.705, 8.34, 10.864], [5.399, 0.698, 6.563], [2.454, 2.546, 11.21], [9.161, 5.259, 12.223], [8.921, 5.572, 15.998], [2.605, 8.282, 13.538], [0.181, 5.833, 12.12], [7.922, 4.241, 12.165], [5.242, 8.067, 8.621], [7.462, 3.921, 10.64], [1.107, 3.814, 14.781], [3.756, 8.474, 9.192], [8.5, 3.417, 5.078], [6.584, 8.789, 7.998], [4.253, 4.176, 12.188], [0.662, 6.091, 13.629], [1.533, 9.385, 7.018], [3.312, 3.668, 7.311], [7.314, 9.8, 9.047], [6.301, 0.82, 14.15], [0.505, 9.265, 9.41], [5.182, 1.82, 7.753], [10.461, 10.481, 13.118], [8.376, 2.73, 12.674], [3.594, 2.651, 12.379], [1.046, 8.33, 8.196], [0.469, 9.415, 12.04], [8.485, 9.596, 22.387], [4.987, 0.532, 23.914], [6.521, 1.29, 18.077], [1.683, 0.002, 18.303], [1.579, 9.373, 20.099], [4.862, 5.23, 18.501], [8.463, 9.412, 20.157], [4.979, 9.243, 20.328], [10.19, 2.965, 19.758], [10.232, 5.464, 22.106], [1.48, 4.345, 22.391], [3.235, 0.208, 22.103], [3.233, 5.456, 22.096], [10.449, 7.048, 18.017], [10.235, 0.214, 22.095], [4.908, 4.048, 20.174], [1.329, 5.455, 18.405], [6.734, 6.932, 23.488], [1.482, 0.53, 23.916], [3.199, 6.374, 18.295], [5.044, 0.032, 18.793], [1.48, 2.973, 23.865], [6.582, 6.57, 15.218], [3.185, 3.761, 18.113], [4.979, 2.974, 23.869], [7.166, 4.701, 16.316], [3.232, 2.93, 21.909], [5.047, 4.992, 16.369], [6.825, 2.735, 19.712], [8.482, 5.784, 23.922], [3.429, 1.21, 18.34], [1.562, 4.086, 20.243], [1.381, 6.814, 20.006], [10.272, 9.794, 18.187], [10.233, 8.187, 21.908], [6.733, 8.185, 21.904], [6.866, 7.747, 19.862], [10.234, 6.934, 23.493], [4.984, 5.783, 23.91], [5.058, 6.717, 19.957], [10.235, 2.938, 21.908], [8.431, 3.911, 20.343], [3.234, 6.929, 23.484], [3.234, 8.182, 21.9], [10.235, 1.681, 23.489], [6.735, 0.213, 22.097], [6.735, 1.679, 23.493], [3.193, 2.654, 19.84], [4.557, 7.771, 16.141], [8.485, 0.531, 23.915], [1.484, 9.596, 22.386], [3.234, 1.679, 23.493], [10.181, 8.085, 19.766], [4.546, 2.296, 16.23], [8.483, 8.226, 23.861], [3.231, 7.8, 19.823], [4.983, 8.224, 23.858], [8.486, 2.972, 23.863], [4.983, 4.341, 22.39], [6.735, 5.46, 22.099], [8.484, 4.348, 22.393], [1.174, 10.475, 14.215], [6.688, 9.137, 18.318], [6.655, 4.029, 18.176], [1.486, 8.224, 23.859], [4.985, 9.595, 22.387], [5.083, 1.56, 20.154], [8.345, 10.454, 18.2], [1.486, 5.783, 23.917], [1.279, 1.573, 19.521], [6.729, 2.934, 21.912], [8.588, 6.875, 19.968], [3.099, 5.586, 14.561], [2.43, 9.391, 16.105], [7.272, 2.882, 15.518], [5.907, 1.276, 16.07], [3.253, 2.387, 17.124], [8.397, 8.22, 16.54], [2.913, 2.253, 13.773], [10.416, 4.077, 18.208], [6.632, 7.896, 16.611], [7.995, 0.407, 16.237], [9.91, 7.057, 16.257], [3.847, 9.11, 16.652], [1.878, 1.71, 16.564], [8.383, 1.37, 14.757], [3.414, 9.17, 18.29], [4.668, 6.292, 15.168], [5.101, 10.164, 16.585], [1.385, 2.057, 14.886], [8.677, 1.61, 19.287], [6.549, 6.6, 17.88], [6.631, 4.877, 12.935], [4.705, 6.797, 12.844]]}, "structure_after_r2SCAN": {"cell_angstrom": [10.5, 10.5, 29.0], "elements": "O O Si O Si Si Si O O O O Si O O O O O O O Si O Si O Si O Si Si O O Si O Si O O O O O Si O O Si O Si Si O O Si O O O O Si Si O O O Si O Si O O O O O O O O Si O Si Si O Hf O O Hf O Hf O O Hf O Hf O O O O O Hf Hf O O Hf O O O O Hf O O Hf O O O O O O O Hf Hf O O O O Hf O Hf O Hf Hf O O Hf Hf Hf O O Hf O O Hf O Hf O O O O Hf O Hf O O O O O O O Ti Be O O O Ti O Ti Be O Ti O Ti O Ti O O O O", "tags": "0111000110110110100101010110110110111100010001011111101100011000100111012211111112222121122112112121121111221221212222211222112122222111221121211111111111111111111111", "positions_angstrom": [[1.367, 3.552, 9.109], [1.381, 4.886, 11.466], [6.81, 4.975, 9.617], [4.922, 1.646, 11.983], [2.68, 0.043, 7.314], [1.785, 3.06, 7.613], [7.221, 2.867, 5.998], [4.813, 9.607, 12.982], [8.784, 8.805, 10.853], [1.906, 1.447, 7.546], [8.831, 0.925, 10.544], [4.004, 8.315, 12.475], [5.672, 4.278, 8.701], [10.191, 1.894, 14.999], [6.733, 10.353, 11.577], [3.459, 10.0, 8.66], [0.288, 1.42, 12.345], [0.466, 3.497, 6.688], [2.461, 7.602, 8.64], [1.864, 9.054, 14.72], [6.526, 1.433, 5.597], [1.715, 5.397, 14.698], [8.234, 2.994, 7.35], [7.884, 10.107, 10.519], [9.153, 5.465, 6.62], [5.388, 5.451, 12.095], [9.502, 1.983, 11.543], [6.089, 9.77, 6.831], [9.066, 10.465, 13.512], [5.726, 0.426, 12.7], [8.081, 5.749, 8.939], [10.384, 8.618, 10.799], [10.214, 3.141, 10.733], [5.876, 3.805, 6.211], [1.361, 5.93, 16.184], [0.188, 7.058, 11.029], [5.905, 5.909, 10.624], [1.306, 3.491, 10.681], [10.291, 7.312, 7.933], [7.688, 7.738, 7.408], [4.943, 3.433, 7.522], [0.509, 8.275, 15.046], [8.811, 6.591, 7.741], [9.366, 3.856, 6.468], [3.839, 0.305, 6.166], [3.742, 8.358, 10.852], [5.399, 0.698, 6.563], [2.552, 2.591, 11.169], [9.247, 5.237, 12.252], [9.118, 5.599, 15.895], [2.757, 8.319, 13.53], [0.252, 5.848, 12.107], [8.002, 4.228, 12.146], [5.242, 8.067, 8.621], [7.506, 3.916, 10.627], [1.29, 3.868, 14.579], [3.756, 8.474, 9.192], [8.5, 3.417, 5.078], [6.584, 8.789, 7.998], [4.322, 4.241, 12.148], [0.79, 6.181, 13.582], [1.533, 9.385, 7.018], [3.312, 3.668, 7.311], [7.314, 9.8, 9.047], [6.433, 0.913, 14.072], [0.505, 9.265, 9.41], [5.182, 1.82, 7.753], [10.6, 10.488, 13.079], [8.456, 2.703, 12.629], [3.72, 2.697, 12.313], [1.046, 8.33, 8.196], [0.561, 9.36, 12.041], [8.741, 9.642, 22.285], [5.243, 0.578, 23.812], [6.76, 1.361, 17.985], [1.914, 0.052, 18.24], [1.825, 9.429, 20.011], [5.096, 5.29, 18.418], [8.689, 9.474, 20.037], [5.246, 9.294, 20.223], [10.437, 3.008, 19.655], [10.488, 5.51, 22.004], [1.737, 4.391, 22.289], [3.491, 0.254, 22.001], [3.489, 5.502, 21.994], [10.669, 7.06, 17.942], [10.491, 0.259, 21.993], [5.154, 4.1, 20.078], [1.582, 5.489, 18.328], [6.991, 6.978, 23.386], [1.739, 0.576, 23.814], [3.438, 6.436, 18.201], [5.278, 0.104, 18.697], [1.736, 3.018, 23.763], [6.776, 6.639, 15.11], [3.417, 3.828, 18.029], [5.236, 3.02, 23.767], [7.357, 4.766, 16.212], [3.489, 2.976, 21.807], [5.246, 5.08, 16.286], [7.077, 2.798, 19.607], [8.738, 5.83, 23.82], [3.653, 1.278, 18.246], [1.813, 4.149, 20.147], [1.62, 6.875, 19.915], [10.512, 9.85, 18.083], [10.49, 8.233, 21.806], [6.99, 8.231, 21.803], [7.091, 7.821, 19.759], [10.491, 6.98, 23.392], [5.24, 5.828, 23.808], [5.3, 6.769, 19.861], [10.491, 2.983, 21.806], [8.68, 3.959, 20.23], [3.491, 6.975, 23.382], [3.49, 8.228, 21.798], [10.492, 1.726, 23.387], [6.992, 0.259, 21.996], [6.991, 1.724, 23.391], [3.436, 2.71, 19.75], [4.797, 7.875, 16.079], [8.741, 0.577, 23.813], [1.74, 9.642, 22.285], [3.49, 1.725, 23.391], [10.415, 8.128, 19.667], [4.737, 2.417, 16.14], [8.74, 8.272, 23.759], [3.472, 7.847, 19.727], [5.239, 8.27, 23.756], [8.742, 3.018, 23.761], [5.24, 4.387, 22.288], [6.991, 5.506, 21.997], [8.74, 4.394, 22.291], [1.34, 10.528, 14.145], [6.903, 9.201, 18.19], [6.877, 4.09, 18.07], [1.742, 8.27, 23.758], [5.242, 9.641, 22.285], [5.322, 1.612, 20.061], [8.585, 10.502, 18.102], [1.742, 5.829, 23.815], [1.52, 1.625, 19.451], [6.985, 2.98, 21.81], [8.814, 6.947, 19.87], [3.284, 5.665, 14.474], [2.628, 9.49, 16.054], [7.472, 2.943, 15.436], [6.079, 1.378, 15.998], [3.459, 2.462, 17.05], [8.644, 8.261, 16.472], [3.101, 2.235, 13.712], [10.699, 4.093, 18.092], [6.889, 7.943, 16.515], [8.169, 0.44, 16.135], [10.128, 7.066, 16.194], [4.062, 9.202, 16.583], [2.069, 1.829, 16.497], [8.551, 1.42, 14.684], [3.654, 9.228, 18.211], [4.854, 6.386, 15.104], [5.256, 10.294, 16.5], [1.572, 2.111, 14.821], [8.93, 1.671, 19.157], [6.79, 6.65, 17.774], [6.713, 4.881, 12.914], [4.864, 6.877, 12.801]]}, "run_times": ["melt and quench of 2 cells with the learned potential PET-MAD, 64 runs (166 atoms): 2,324 to 5,666 s each on 4 vCPUs (AMD EPYC, Intel Xeon).", "r²SCAN relaxation, 128 runs (166 atoms): 115 to 806 s each on 16 vCPUs (AMD EPYC, Intel Xeon).", "HSE06 single point, 4 runs (166 atoms): 637 to 804 s each on 16 vCPUs (AMD EPYC, Intel Xeon)."]}